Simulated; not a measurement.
{"material": "amorphous Sn₀.₇Al₀.₃O₁.₈₅ on InGaAs₂", "family": "amorphous insulators on silicon, germanium and other cubic channels", "design": {"channel": "InGaAs2", "host": "Sn", "guest": "Al", "share": 0.3, "nitrogen": 0}, "what": "one periodic stack of amorphous Sn₀.₇Al₀.₃O₁.₈₅ and InGaAs₂(001), with two interfaces", "formula": "Al16Ga24In24Sn38As40O112", "method": "A stack is periodic, with two abrupt interfaces on InGaAs₂(001), and has no native oxide, interlayer, hydrogen or fixed charge. Both of the channel's faces end in Ga and In. The insulator has just enough extra anions to take the electrons of the faces' cut bonds. The channel is an unstrained, ordered cell of eight atoms, and not a random alloy. The insulator was melted and quenched between the faces by the learned potential PET-MAD, with every mass set to 25 u, under restraints that keep the channel whole, its back bonds free of anions, the anions apart and the film unpolarised. Then r²SCAN relaxed it for up to about eight steps at one k-point, with the channel's inner planes held, and lined up the two sides by the potentials at their atoms. The insulator's edges are medians over 6 cells of the glass alone, which PET-MAD quenched and r²SCAN relaxed. They are from PBE0 with 1/ε∞ of exact exchange, in one snapshot of PET-MAD's zero-point and 300 K vibrations. The channel's edges are HSE06's at r²SCAN's lattice, with the valence edge raised as spin–orbit coupling raises r²SCAN's. The code is our DFT code, but for the channel's lattice and spin–orbit shift and the glass's ε∞, which are VASP's.", "check_against_measurements": {"summary": "This method failed its check, against internal photoemission from one group on 12 channels and photoemission from seven groups on silicon. Between channels, a change in the insulator's conduction edge over the channel's valence edge was 0.68 eV off (root mean square), where 0.5 was allowed and predicting no change gives 0.70. A change of insulator was 0.69 eV off for electrons, against 0.64, and 0.87 for holes, against 0.92. Without silica, both were about twice as far off as predicting no change. Against internal photoemission, the conduction edges of insulators other than silica lay 0.5 eV too low on silicon, on average, and 0.5 eV too high on germanium. Barriers for holes were 0.7 eV too high on average, and Al₂O₃'s and HfO₂'s on silicon 0.9 to 2.3 eV too high. Nine of the alloy channels weren't compared, SiGe among them. The channel's gap, which the barrier for electrons subtracts, is unchecked, as are the density, the permittivity and the bonds.", "properties": {}}, "caveats": ["The potential feels no long-range field, and it sets where the ions near the interface end up, and so the interface's dipole. Melting eight pairs again in r²SCAN moved their mean barriers by up to 0.7 eV, and the standard errors leave that out.", "A stack has a gap if r²SCAN gives it over 0.3 eV at its one k-point. The others are averaged in, and the mean is unsound if they are the majority.", "By our own rule, a cell is partly crystallised if its cations' strongest Bragg peak is over half a perfect crystal's. Glassy ones have 0.15 to 0.4 of it, and some lie between.", "The hybrid's gaps of these glasses can miss those of real films by about 2 eV either way. Silica's is 9.9 eV against a measured 8.9 (Afanas'ev and Stesmans, 2000)."], "this_stack": {"electron_barrier_ev": -0.369, "hole_barrier_ev": 3.591, "r2scan_gap_at_one_k_point_ev": 0.303}, "mean_of_all_stacks": {"electron_barrier_ev": null, "hole_barrier_ev": null, "percent_with_a_gap": 40.0}, "partly_crystallised": false, "strongest_bragg_peak_of_the_cations": 0.209, "mean_atom_of_the_channel_faces": {"bonds_to_insulator_anions": 2.188, "bonds_to_insulator_cations": 0.062, "bonds_along_the_face": 0.0, "share_with_under_four_bonds": 0.062}, "largest_force_left_ev_angstrom": 0.406, "quench_ps": 13.8, "structure_from_learned_potential": {"lattice_angstrom": [[11.782, 0.0, 0.0], [0.0, 11.782, 0.0], [0.0, 0.0, 33.528]], "sites_fractional": [["Ga", 0.013, 0.0142, 0.4377], ["In", 0.2287, 0.2253, 0.4449], ["Ga", 0.9884, 0.5108, 0.4348], ["In", 0.2683, 0.7634, 0.4345], ["Ga", 0.4689, 0.9812, 0.4409], ["In", 0.7734, 0.2879, 0.4404], ["Ga", 0.4767, 0.4872, 0.4361], ["In", 0.7954, 0.8134, 0.4436], ["As", 0.108, 0.3671, 0.3976], ["As", 0.3769, 0.1248, 0.397], ["As", 0.1184, 0.8749, 0.3938], ["As", 0.3933, 0.6307, 0.3908], ["As", 0.6084, 0.3703, 0.3951], ["As", 0.8858, 0.1384, 0.3963], ["As", 0.6156, 0.878, 0.3995], ["As", 0.8793, 0.6451, 0.3949], ["Ga", 0.0012, 0.2512, 0.3507], ["In", 0.2501, 0.0004, 0.3509], ["Ga", 0.0036, 0.7508, 0.3506], ["In", 0.2466, 0.4971, 0.354], ["Ga", 0.4988, 0.2449, 0.3515], ["In", 0.7496, 0.0061, 0.3537], ["Ga", 0.5079, 0.7552, 0.3505], ["In", 0.749, 0.5037, 0.3532], ["As", 0.1151, 0.125, 0.3075], ["As", 0.385, 0.375, 0.3075], ["As", 0.1151, 0.625, 0.3075], ["As", 0.385, 0.875, 0.3075], ["As", 0.6151, 0.125, 0.3075], ["As", 0.885, 0.375, 0.3075], ["As", 0.6151, 0.625, 0.3075], ["As", 0.885, 0.875, 0.3075], ["Ga", 0.0, 0.0, 0.2635], ["In", 0.25, 0.25, 0.2635], ["Ga", 0.0, 0.5, 0.2635], ["In", 0.25, 0.75, 0.2635], ["Ga", 0.5, 0.0, 0.2635], ["In", 0.75, 0.25, 0.2635], ["Ga", 0.5, 0.5, 0.2635], ["In", 0.75, 0.75, 0.2635], ["As", 0.1151, 0.375, 0.2196], ["As", 0.385, 0.125, 0.2196], ["As", 0.1151, 0.875, 0.2196], ["As", 0.385, 0.625, 0.2196], ["As", 0.6151, 0.375, 0.2196], ["As", 0.885, 0.125, 0.2196], ["As", 0.6151, 0.875, 0.2196], ["As", 0.885, 0.625, 0.2196], ["Ga", 0.0, 0.25, 0.1757], ["In", 0.25, 0.0, 0.1757], ["Ga", 0.0, 0.75, 0.1757], ["In", 0.25, 0.5, 0.1757], ["Ga", 0.5, 0.25, 0.1757], ["In", 0.75, 0.0, 0.1757], ["Ga", 0.5, 0.75, 0.1757], ["In", 0.75, 0.5, 0.1757], ["As", 0.1151, 0.125, 0.1318], ["As", 0.385, 0.375, 0.1318], ["As", 0.1151, 0.625, 0.1318], ["As", 0.385, 0.875, 0.1318], ["As", 0.6151, 0.125, 0.1318], ["As", 0.885, 0.375, 0.1318], ["As", 0.6151, 0.625, 0.1318], ["As", 0.885, 0.875, 0.1318], ["Ga", 0.0082, 0.9908, 0.0886], ["In", 0.259, 0.2496, 0.0844], ["Ga", 0.0013, 0.5027, 0.0871], ["In", 0.2467, 0.7561, 0.0861], ["Ga", 0.5009, 0.0018, 0.0866], ["In", 0.7547, 0.2437, 0.0877], ["Ga", 0.5015, 0.4967, 0.0897], ["In", 0.7583, 0.7458, 0.0849], ["As", 0.1266, 0.3886, 0.0418], ["As", 0.4017, 0.1286, 0.0379], ["As", 0.1074, 0.8701, 0.0394], ["As", 0.3888, 0.6207, 0.0474], ["As", 0.6263, 0.3824, 0.0469], ["As", 0.8796, 0.1006, 0.0475], ["As", 0.6245, 0.8849, 0.0435], ["As", 0.9071, 0.6344, 0.0412], ["Ga", 0.9947, 0.243, 0.0158], ["In", 0.2353, 0.0156, 0.0004], ["Ga", 0.9648, 0.7864, 0.9714], ["In", 0.24, 0.5464, 0.9941], ["Ga", 0.5529, 0.2505, 0.9969], ["In", 0.7452, 0.9992, 0.9877], ["Ga", 0.5325, 0.7232, 0.0097], ["In", 0.7737, 0.4992, 0.0039], ["O", 0.5871, 0.5111, 0.4755], ["O", 0.3494, 0.2212, 0.8821], ["O", 0.9523, 0.8004, 0.5956], ["O", 0.3328, 0.0261, 0.5604], ["O", 0.3404, 0.444, 0.4574], ["O", 0.3037, 0.1879, 0.9535], ["O", 0.9915, 0.7596, 0.7505], ["O", 0.6001, 0.1249, 0.5496], ["O", 0.6785, 0.1809, 0.7741], ["O", 0.5403, 0.6704, 0.527], ["O", 0.3691, 0.2488, 0.5772], ["Al", 0.1556, 0.2139, 0.941], ["Al", 0.077, 0.0042, 0.7543], ["O", 0.9872, 0.025, 0.8697], ["O", 0.386, 0.8708, 0.4699], ["Al", 0.4952, 0.6476, 0.8647], ["Sn", 0.7483, 0.5907, 0.7128], ["Al", 0.9477, 0.1864, 0.5851], ["Sn", 0.332, 0.7878, 0.94], ["Sn", 0.6279, 0.1515, 0.648], ["Sn", 0.5607, 0.0633, 0.7543], ["O", 0.898, 0.9497, 0.6628], ["Al", 0.5524, 0.5083, 0.5301], ["O", 0.355, 0.7254, 0.8836], ["O", 0.5403, 0.3485, 0.5385], ["Sn", 0.2908, 0.5779, 0.5949], ["O", 0.7861, 0.763, 0.7032], ["Al", 0.9754, 0.2516, 0.786], ["O", 0.2986, 0.2315, 0.5045], ["Sn", 0.8062, 0.2583, 0.9428], ["Al", 0.7389, 0.5364, 0.4882], ["O", 0.469, 0.4553, 0.7359], ["O", 0.7401, 0.4233, 0.7396], ["Sn", 0.1554, 0.732, 0.7291], ["O", 0.4863, 0.7808, 0.9611], ["O", 0.2804, 0.0633, 0.8298], ["Sn", 0.4209, 0.1639, 0.8308], ["O", 0.1955, 0.9045, 0.7457], ["Al", 0.4778, 0.4337, 0.8308], ["O", 0.3423, 0.4907, 0.9508], ["O", 0.8767, 0.1477, 0.812], ["Sn", 0.7011, 0.291, 0.5486], ["O", 0.9186, 0.6095, 0.8251], ["O", 0.238, 0.4127, 0.6058], ["O", 0.3041, 0.9564, 0.9431], ["O", 0.5792, 0.6627, 0.7201], ["O", 0.8554, 0.2873, 0.5661], ["O", 0.8411, 0.4543, 0.4606], ["O", 0.907, 0.2195, 0.7353], ["O", 0.4848, 0.0719, 0.6247], ["Sn", 0.8716, 0.9877, 0.8274], ["O", 0.7571, 0.6895, 0.491], ["O", 0.0508, 0.3969, 0.675], ["Sn", 0.9984, 0.0487, 0.9287], ["O", 0.5763, 0.6145, 0.9101], ["O", 0.2153, 0.7084, 0.969], ["O", 0.1019, 0.0886, 0.7063], ["Al", 0.6539, 0.0699, 0.5038], ["O", 0.4721, 0.9176, 0.7355], ["O", 0.018, 0.3981, 0.7655], ["O", 0.2551, 0.2772, 0.716], ["O", 0.9874, 0.2338, 0.9184], ["O", 0.174, 0.7041, 0.7952], ["O", 0.0529, 0.7906, 0.6823], ["Sn", 0.6871, 0.7359, 0.9357], ["O", 0.3224, 0.0297, 0.6862], ["O", 0.5528, 0.8153, 0.659], ["O", 0.6509, 0.887, 0.9132], ["O", 0.8427, 0.3448, 0.8101], ["O", 0.8385, 0.8219, 0.8215], ["O", 0.9187, 0.4576, 0.893], ["Al", 0.3279, 0.9178, 0.7205], ["O", 0.7203, 0.29, 0.8898], ["Sn", 0.9378, 0.1048, 0.6889], ["Sn", 0.8732, 0.4874, 0.7806], ["O", 0.894, 0.0544, 0.5729], ["Sn", 0.5064, 0.5243, 0.6836], ["Sn", 0.7317, 0.6744, 0.8322], ["O", 0.5816, 0.1866, 0.7046], ["O", 0.7072, 0.4803, 0.5361], ["O", 0.2269, 0.4825, 0.532], ["O", 0.9888, 0.189, 0.6369], ["O", 0.7371, 0.4283, 0.9482], ["O", 0.5127, 0.0783, 0.4823], ["Sn", 0.7421, 0.261, 0.7266], ["Sn", 0.7257, 0.2265, 0.8319], ["O", 0.178, 0.3491, 0.9219], ["O", 0.6933, 0.0059, 0.6264], ["O", 0.6587, 0.6468, 0.9863], ["O", 0.0894, 0.2601, 0.575], ["Al", 0.9224, 0.8428, 0.7074], ["O", 0.6678, 0.5233, 0.6661], ["O", 0.3073, 0.6694, 0.4854], ["O", 0.677, 0.1732, 0.9771], ["Al", 0.2424, 0.5332, 0.4828], ["O", 0.5824, 0.767, 0.8434], ["Sn", 0.0525, 0.368, 0.8824], ["Sn", 0.479, 0.3604, 0.5995], ["Sn", 0.582, 0.9444, 0.8638], ["O", 0.9252, 0.9096, 0.4605], ["O", 0.457, 0.039, 0.8856], ["O", 0.3867, 0.8687, 0.6196], ["Sn", 0.1214, 0.3069, 0.6353], ["O", 0.1568, 0.9514, 0.6192], ["Al", 0.3295, 0.0838, 0.9112], ["Sn", 0.231, 0.3241, 0.5505], ["O", 0.5197, 0.8805, 0.5478], ["O", 0.7006, 0.9282, 0.4956], ["O", 0.0876, 0.1388, 0.9799], ["O", 0.8383, 0.0825, 0.9414], ["O", 0.1127, 0.5638, 0.4599], ["Al", 0.4052, 0.7649, 0.6569], ["O", 0.7949, 0.6772, 0.8891], ["O", 0.6304, 0.2821, 0.6085], ["O", 0.163, 0.5698, 0.7211], ["Sn", 0.3969, 0.7744, 0.5226], ["O", 0.7209, 0.0443, 0.8507], ["Al", 0.2322, 0.1471, 0.6937], ["Sn", 0.6213, 0.8265, 0.7138], ["O", 0.689, 0.9661, 0.7346], ["Sn", 0.0102, 0.7634, 0.8094], ["Sn", 0.5552, 0.9157, 0.6076], ["O", 0.9761, 0.6496, 0.9474], ["Sn", 0.307, 0.0259, 0.6205], ["O", 0.4235, 0.1628, 0.7662], ["O", 0.4062, 0.6198, 0.6451], ["O", 0.4605, 0.4262, 0.8836], ["O", 0.1627, 0.6465, 0.6241], ["O", 0.3925, 0.5768, 0.8317], ["O", 0.2358, 0.1813, 0.6417], ["O", 0.3121, 0.7828, 0.6973], ["O", 0.1184, 0.1004, 0.4604], ["Sn", 0.2351, 0.64, 0.847], ["O", 0.5182, 0.3253, 0.949], ["O", 0.7823, 0.1855, 0.6733], ["Sn", 0.0965, 0.7985, 0.6246], ["O", 0.727, 0.2023, 0.4932], ["O", 0.4525, 0.3839, 0.6557], ["O", 0.3684, 0.3505, 0.8069], ["O", 0.0767, 0.7388, 0.8653], ["O", 0.1655, 0.1018, 0.9031], ["Sn", 0.8477, 0.9282, 0.6064], ["Sn", 0.6116, 0.4372, 0.9103], ["O", 0.5593, 0.2828, 0.8315], ["Sn", 0.3799, 0.3217, 0.7489], ["O", 0.7105, 0.8312, 0.5847], ["O", 0.068, 0.2694, 0.8359], ["O", 0.046, 0.9034, 0.9496], ["O", 0.9388, 0.9756, 0.7336], ["O", 0.0835, 0.1351, 0.7815], ["Sn", 0.9687, 0.6181, 0.8901], ["Al", 0.05, 0.4747, 0.7186], ["O", 0.5239, 0.0232, 0.8128], ["O", 0.0337, 0.9367, 0.8042], ["O", 0.8113, 0.8312, 0.9665], ["O", 0.2994, 0.7235, 0.5654], ["Sn", 0.123, 0.1032, 0.8399], ["O", 0.8889, 0.3284, 0.9886], ["O", 0.6044, 0.5351, 0.8405], ["Sn", 0.4288, 0.1384, 0.5339], ["O", 0.444, 0.5097, 0.5718], ["Sn", 0.3596, 0.344, 0.9252], ["Sn", 0.6667, 0.7903, 0.5294], ["O", 0.127, 0.5246, 0.8686], ["O", 0.7515, 0.6153, 0.7764], ["O", 0.9147, 0.5512, 0.7235]]}, "structure_after_r2scan": {"lattice_angstrom": [[11.782, 0.0, 0.0], [0.0, 11.782, 0.0], [0.0, 0.0, 33.528]], "sites_fractional": [["Ga", 0.9984, 0.0063, 0.4401], ["In", 0.2067, 0.2083, 0.4443], ["Ga", 0.9834, 0.4933, 0.4381], ["In", 0.2598, 0.7716, 0.4328], ["Ga", 0.4651, 0.9808, 0.4404], ["In", 0.7663, 0.2824, 0.4413], ["Ga", 0.4809, 0.4981, 0.4344], ["In", 0.7914, 0.799, 0.4459], ["As", 0.1016, 0.3591, 0.3971], ["As", 0.3705, 0.1234, 0.3978], ["As", 0.107, 0.8769, 0.3936], ["As", 0.3819, 0.63, 0.3913], ["As", 0.6018, 0.3649, 0.3956], ["As", 0.879, 0.1346, 0.397], ["As", 0.6126, 0.8707, 0.4012], ["As", 0.88, 0.6355, 0.3976], ["Ga", 0.9951, 0.2445, 0.3499], ["In", 0.2465, 0.9972, 0.3506], ["Ga", 0.9984, 0.7461, 0.3508], ["In", 0.2404, 0.4909, 0.3532], ["Ga", 0.4943, 0.2418, 0.3509], ["In", 0.7444, 0.0001, 0.3541], ["Ga", 0.5054, 0.753, 0.3507], ["In", 0.7456, 0.4995, 0.3538], ["As", 0.1151, 0.125, 0.3075], ["As", 0.385, 0.375, 0.3075], ["As", 0.1151, 0.625, 0.3075], ["As", 0.385, 0.875, 0.3075], ["As", 0.6151, 0.125, 0.3075], ["As", 0.885, 0.375, 0.3075], ["As", 0.6151, 0.625, 0.3075], ["As", 0.885, 0.875, 0.3075], ["Ga", 0.0, 0.0, 0.2635], ["In", 0.25, 0.25, 0.2635], ["Ga", 0.0, 0.5, 0.2635], ["In", 0.25, 0.75, 0.2635], ["Ga", 0.5, 0.0, 0.2635], ["In", 0.75, 0.25, 0.2635], ["Ga", 0.5, 0.5, 0.2635], ["In", 0.75, 0.75, 0.2635], ["As", 0.1151, 0.375, 0.2196], ["As", 0.385, 0.125, 0.2196], ["As", 0.1151, 0.875, 0.2196], ["As", 0.385, 0.625, 0.2196], ["As", 0.6151, 0.375, 0.2196], ["As", 0.885, 0.125, 0.2196], ["As", 0.6151, 0.875, 0.2196], ["As", 0.885, 0.625, 0.2196], ["Ga", 0.0, 0.25, 0.1757], ["In", 0.25, 0.0, 0.1757], ["Ga", 0.0, 0.75, 0.1757], ["In", 0.25, 0.5, 0.1757], ["Ga", 0.5, 0.25, 0.1757], ["In", 0.75, 0.0, 0.1757], ["Ga", 0.5, 0.75, 0.1757], ["In", 0.75, 0.5, 0.1757], ["As", 0.1151, 0.125, 0.1318], ["As", 0.385, 0.375, 0.1318], ["As", 0.1151, 0.625, 0.1318], ["As", 0.385, 0.875, 0.1318], ["As", 0.6151, 0.125, 0.1318], ["As", 0.885, 0.375, 0.1318], ["As", 0.6151, 0.625, 0.1318], ["As", 0.885, 0.875, 0.1318], ["Ga", 0.0072, 0.991, 0.0887], ["In", 0.2519, 0.2556, 0.0843], ["Ga", 0.0016, 0.5041, 0.0852], ["In", 0.2459, 0.7572, 0.0866], ["Ga", 0.4965, 0.0043, 0.087], ["In", 0.7536, 0.2452, 0.0879], ["Ga", 0.5009, 0.4978, 0.0895], ["In", 0.7565, 0.7477, 0.0853], ["As", 0.1233, 0.3915, 0.0379], ["As", 0.3924, 0.1315, 0.0385], ["As", 0.1018, 0.8662, 0.0407], ["As", 0.388, 0.6231, 0.0467], ["As", 0.6239, 0.3832, 0.0465], ["As", 0.8809, 0.1045, 0.0468], ["As", 0.6195, 0.8856, 0.0442], ["As", 0.9035, 0.6408, 0.0385], ["Ga", 0.9923, 0.2441, 0.0111], ["In", 0.2222, 0.0171, 0.0038], ["Ga", 0.9399, 0.7818, 0.9707], ["In", 0.2494, 0.5543, 0.9903], ["Ga", 0.5385, 0.2515, 0.9994], ["In", 0.7429, 0.0035, 0.9914], ["Ga", 0.5295, 0.7266, 0.0087], ["In", 0.7648, 0.5046, 0.0028], ["O", 0.5968, 0.5108, 0.4709], ["O", 0.3889, 0.1856, 0.8831], ["O", 0.9349, 0.795, 0.5943], ["O", 0.3281, 0.0351, 0.5579], ["O", 0.3828, 0.4822, 0.4805], ["O", 0.2962, 0.1832, 0.9497], ["O", 0.9733, 0.756, 0.7481], ["O", 0.5921, 0.1149, 0.5513], ["O", 0.6653, 0.1725, 0.7718], ["O", 0.5164, 0.6648, 0.5201], ["O", 0.3494, 0.2495, 0.5787], ["Al", 0.1499, 0.2047, 0.9336], ["Al", 0.0562, 0.9987, 0.7525], ["O", 0.9719, 0.0208, 0.8694], ["O", 0.3801, 0.8697, 0.4686], ["Al", 0.4777, 0.6462, 0.8591], ["Sn", 0.7301, 0.5891, 0.7117], ["Al", 0.9297, 0.1813, 0.5835], ["Sn", 0.3458, 0.8068, 0.9326], ["Sn", 0.6128, 0.1484, 0.645], ["Sn", 0.5429, 0.061, 0.7524], ["O", 0.8796, 0.9443, 0.6604], ["Al", 0.5113, 0.4931, 0.5182], ["O", 0.344, 0.7238, 0.8783], ["O", 0.5122, 0.3213, 0.5325], ["Sn", 0.2733, 0.5726, 0.592], ["O", 0.7674, 0.7601, 0.7009], ["Al", 0.9577, 0.2469, 0.7842], ["O", 0.2799, 0.2407, 0.5038], ["Sn", 0.7778, 0.2568, 0.9431], ["Al", 0.734, 0.5253, 0.4919], ["O", 0.4455, 0.4609, 0.7343], ["O", 0.7204, 0.4185, 0.738], ["Sn", 0.1369, 0.7282, 0.7267], ["O", 0.4986, 0.792, 0.9581], ["O", 0.2636, 0.0826, 0.8216], ["Sn", 0.4019, 0.1794, 0.8234], ["O", 0.1761, 0.9006, 0.7438], ["Al", 0.4675, 0.4339, 0.8272], ["O", 0.331, 0.4727, 0.9473], ["O", 0.861, 0.1461, 0.8127], ["Sn", 0.6821, 0.2835, 0.5464], ["O", 0.9033, 0.6042, 0.8226], ["O", 0.2174, 0.4101, 0.6076], ["O", 0.2892, 0.9596, 0.9491], ["O", 0.561, 0.6609, 0.7197], ["O", 0.8342, 0.2813, 0.5672], ["O", 0.8407, 0.4428, 0.466], ["O", 0.8873, 0.2134, 0.734], ["O", 0.4687, 0.0703, 0.6248], ["Sn", 0.8532, 0.9854, 0.8277], ["O", 0.7539, 0.6782, 0.4969], ["O", 0.0274, 0.3907, 0.6739], ["Sn", 0.9851, 0.0479, 0.9285], ["O", 0.5549, 0.6148, 0.9065], ["O", 0.2407, 0.7139, 0.9632], ["O", 0.0818, 0.0841, 0.7049], ["Al", 0.643, 0.0608, 0.5047], ["O", 0.4522, 0.9166, 0.7344], ["O", 0.9985, 0.3938, 0.7636], ["O", 0.2305, 0.2744, 0.7145], ["O", 0.9999, 0.2262, 0.9152], ["O", 0.1567, 0.7009, 0.7928], ["O", 0.0357, 0.7876, 0.6799], ["Sn", 0.6666, 0.7396, 0.9334], ["O", 0.3029, 0.0279, 0.6847], ["O", 0.5317, 0.8118, 0.657], ["O", 0.6588, 0.8797, 0.9018], ["O", 0.8246, 0.343, 0.8087], ["O", 0.8209, 0.8187, 0.8203], ["O", 0.91, 0.4507, 0.8925], ["Al", 0.3083, 0.9151, 0.7183], ["O", 0.701, 0.2858, 0.8884], ["Sn", 0.9187, 0.0993, 0.6867], ["Sn", 0.855, 0.4835, 0.7786], ["O", 0.8766, 0.0485, 0.5719], ["Sn", 0.4892, 0.5261, 0.6816], ["Sn", 0.7136, 0.6735, 0.8302], ["O", 0.5672, 0.1816, 0.702], ["O", 0.6746, 0.4597, 0.5358], ["O", 0.2136, 0.49, 0.5377], ["O", 0.9718, 0.1828, 0.6354], ["O", 0.7237, 0.4301, 0.9469], ["O", 0.5032, 0.0781, 0.4829], ["Sn", 0.724, 0.2565, 0.7242], ["Sn", 0.7084, 0.2249, 0.8299], ["O", 0.1888, 0.3277, 0.9064], ["O", 0.6754, 0.9986, 0.6266], ["O", 0.6472, 0.6418, 0.9833], ["O", 0.0698, 0.2599, 0.5738], ["Al", 0.9039, 0.8388, 0.7046], ["O", 0.6507, 0.5225, 0.6652], ["O", 0.2634, 0.6885, 0.4877], ["O", 0.6614, 0.1716, 0.9788], ["Al", 0.2405, 0.5408, 0.4886], ["O", 0.5633, 0.7661, 0.8375], ["Sn", 0.0443, 0.3655, 0.8789], ["Sn", 0.4631, 0.3597, 0.5987], ["Sn", 0.5604, 0.937, 0.8595], ["O", 0.9115, 0.9046, 0.4649], ["O", 0.4178, 0.9566, 0.8911], ["O", 0.3675, 0.873, 0.6186], ["Sn", 0.1002, 0.3038, 0.6339], ["O", 0.1413, 0.9502, 0.6163], ["Al", 0.3241, 0.0661, 0.911], ["Sn", 0.2134, 0.3246, 0.551], ["O", 0.5032, 0.8717, 0.5478], ["O", 0.6845, 0.918, 0.4969], ["O", 0.0851, 0.1357, 0.9764], ["O", 0.826, 0.0876, 0.9409], ["O", 0.1135, 0.5209, 0.4647], ["Al", 0.3827, 0.7631, 0.6534], ["O", 0.7764, 0.6662, 0.8869], ["O", 0.6127, 0.2822, 0.607], ["O", 0.143, 0.5653, 0.72], ["Sn", 0.3797, 0.7747, 0.5206], ["O", 0.6986, 0.0435, 0.8472], ["Al", 0.2114, 0.1427, 0.6918], ["Sn", 0.6011, 0.8239, 0.7111], ["O", 0.6693, 0.9589, 0.7346], ["Sn", 0.9918, 0.7596, 0.807], ["Sn", 0.5364, 0.915, 0.6054], ["O", 0.964, 0.6499, 0.9444], ["Sn", 0.2905, 0.0294, 0.6168], ["O", 0.41, 0.1681, 0.7604], ["O", 0.3888, 0.617, 0.6432], ["O", 0.4522, 0.4142, 0.8801], ["O", 0.1506, 0.6479, 0.6227], ["O", 0.3729, 0.5688, 0.8292], ["O", 0.2146, 0.1783, 0.6403], ["O", 0.2939, 0.7791, 0.6955], ["O", 0.1, 0.0915, 0.4661], ["Sn", 0.2192, 0.6394, 0.8448], ["O", 0.5118, 0.3264, 0.9499], ["O", 0.7663, 0.183, 0.6708], ["Sn", 0.0803, 0.7976, 0.622], ["O", 0.7166, 0.1927, 0.4933], ["O", 0.4386, 0.3824, 0.6554], ["O", 0.3518, 0.3477, 0.8038], ["O", 0.0574, 0.737, 0.8628], ["O", 0.167, 0.0854, 0.8977], ["Sn", 0.8277, 0.921, 0.6038], ["Sn", 0.5932, 0.4424, 0.9115], ["O", 0.548, 0.2914, 0.8239], ["Sn", 0.3593, 0.3247, 0.744], ["O", 0.6918, 0.8232, 0.5839], ["O", 0.0523, 0.2672, 0.8321], ["O", 0.0211, 0.9041, 0.9528], ["O", 0.9187, 0.9702, 0.7314], ["O", 0.0615, 0.1283, 0.7798], ["Sn", 0.9512, 0.6139, 0.8877], ["Al", 0.0299, 0.4702, 0.7169], ["O", 0.4996, 0.0323, 0.8126], ["O", 0.0134, 0.9323, 0.8028], ["O", 0.7892, 0.8316, 0.966], ["O", 0.2978, 0.7215, 0.5672], ["Sn", 0.1066, 0.1011, 0.838], ["O", 0.8817, 0.3227, 0.9836], ["O", 0.5852, 0.5408, 0.8356], ["Sn", 0.4223, 0.1548, 0.5316], ["O", 0.4305, 0.5015, 0.569], ["Sn", 0.3582, 0.3273, 0.9218], ["Sn", 0.6469, 0.7787, 0.5283], ["O", 0.1122, 0.5246, 0.8668], ["O", 0.7354, 0.6131, 0.7744], ["O", 0.8957, 0.5474, 0.7216]]}, "definitions": "The barrier for holes is the channel's valence edge less the insulator's, and that for electrons is the insulator's conduction edge less the channel's. By our own rule, the glass's valence edge passes over one filled level for every 20 anions, which in oxides usually puts it 0.2 to 0.7 eV under the highest, and with nitrogen can put it further. Its conduction edge passes over up to as many empty levels that are spread over fewer than ten atoms.", "notes_on_the_results": {"why_null": "Most of this design's stacks have no gap, so charge can cross their interfaces and pin the line-up. The mean barriers are left null, as are those of each stack with no gap."}, "run_times": ["r²SCAN and HSE06 on the channel's crystal in our DFT code (8 atoms): 279 s on 16 vCPUs (AMD EPYC).", "melt, quench and vibrations of the glass with PET-MAD, 6 runs (114 atoms): 1,437 to 2,734 s each on 4 vCPUs (AMD EPYC, Intel Xeon).", "r²SCAN relaxation of the glass in our DFT code, 6 runs (114 atoms): 235 to 470 s each on 16 vCPUs (AMD EPYC, Intel Xeon).", "levels of the glass in our DFT code, once with HSE06 and twice with dielectric-dependent PBE0, 6 runs (114 atoms): 297 to 503 s each on 16 vCPUs (AMD EPYC, Intel Xeon).", "melt and quench of the insulator on the channel with PET-MAD, 10 runs (254 atoms): 632 to 1,002 s each on 16 vCPUs (Intel Xeon).", "r²SCAN relaxation of the stack in our DFT code, 10 runs (254 atoms): 338 to 625 s each on 16 vCPUs (AMD EPYC, Intel Xeon)."]}